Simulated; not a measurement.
{"formula": "Ge4SeS3", "space_group": "P-1", "property": "a dopant's or impurity's charge states, levels and formation energy", "of": {"defect": "Sb on Se's site"}, "series": ["Guests on Se's site in Ge4SeS3 (P-1)", "Sb on Se's site in different crystals"], "results": {"r²SCAN+rVV10": {"method": {"name": "r²SCAN+rVV10 supercell at one k-point, searched from several starting structures in PBEsol, corrected for its size, and set against HSE06's band edges, with the energies of the states that are stable or nearly so from a larger supercell of 144 atoms at four k-points", "program": "VASP 6.6.1 for the supercells and the alignment of the band edges, and our DFT code for the host's permittivities, gap in HSE06 and competing phases, with our own scripts for the search, the relaxations and the size correction", "known_error": "As it's run here, 23 levels of single acceptors were 0.20 eV from measured ones on average, or 48% of their mean depth, and mostly too deep. It gave no value for 1 more, which may be the harder ones. The tests of the method as it's run here weren't blind: the calculation, and our rules for which values count, were refined after results on those cases had been seen, though nothing was fitted to them. With earlier builds and no larger supercell, a blind test missed our pass mark on 15 acceptors, whose depths were 0.20 eV from measured ones on average (75% of the mean depth), and mostly too large. Formation energies were checked only for 8 interstitial 3d metals in Si, and were 0.43 eV (16%) from measured ones on average, and mostly too low.", "formation_energies": "They are VASP's, all raised by 0.01 eV, which is our DFT code's difference from it on single points at a charge of −1, each with its own elements. That is because VASP's PAW files here are lighter."}, "values": {"host_band_gap_in_HSE06_eV": 1.62, "stable_charges": [1, 0, -1], "transition_levels": [{"charges": "+1/0", "above_valence_band_eV": 0.2, "below_conduction_band_eV": 1.41}, {"charges": "0/-1", "above_valence_band_eV": 0.29, "below_conduction_band_eV": 1.32}], "formation_energy_with_fermi_level_at_valence_band_top_eV": {"+3": 1.36, "+2": 1.41, "+1": 1.28, "0": 1.48, "-1": 1.78}, "formation_energy_with_fermi_level_in_mid_gap_eV": 0.97, "growth_for_these_energies": {"favours_the_defect": "most", "chemical_potentials_from_elements_at_0_K_eV": {"Sb": 0.0, "Se": -0.48}, "in_equilibrium_with": ["the phases into which the crystal would decompose, in its place", "elemental Ge", "elemental Sb", "solid GeSe from Alexandria"]}, "unpaired_electrons": {"+1": null, "0": 1, "-1": 0}}, "bader_charges": {"method": "Bader's partition of r²SCAN+rVV10's density in our DFT code, on VASP's structures and spins, in units of e. They are usually much smaller than formal charges.", "by_the_cell's_charge": {"+1": {"guest": 0.2, "atom_that_it_replaces": -0.68, "nearest_neighbours": [{"element": "Ge", "count": 3, "mean_charge": 0.64, "in_the_perfect_crystal": 0.8}, {"element": "S", "count": 1, "mean_charge": -0.83, "in_the_perfect_crystal": -0.86}]}, "0": {"guest": -0.1, "atom_that_it_replaces": -0.68, "nearest_neighbours": [{"element": "Ge", "count": 5, "mean_charge": 0.68, "in_the_perfect_crystal": 0.8}]}, "−1": {"guest": -0.23, "atom_that_it_replaces": -0.68, "nearest_neighbours": [{"element": "Ge", "count": 6, "mean_charge": 0.66, "in_the_perfect_crystal": 0.8}]}}}, "second_code": {"method": "Our DFT code repeated the stable states in r²SCAN+rVV10 as single points on VASP's structures and spins, with its own PAW files and its own energies of the elements. It then searched each for a lower electronic state, with the spin free and the atoms held. The structures, the band edges, any change in a larger supercell and any hydrogen-like estimate are taken from the first calculation, so those aren't checked.", "levels_above_valence_band": {"(+1/0)": {"VASP_eV": 0.2, "dft_eV": 0.2, "difference_as_percent_of_the_gap": -0.2}, "(0/−1)": {"VASP_eV": 0.29, "dft_eV": 0.3, "difference_as_percent_of_the_gap": 0.6}}, "formation_energy_from_the_elements_in_mid_gap": {"VASP_eV": 1.44, "dft_eV": 1.45, "difference_as_percent": 0.8}, "search_by_charge": {"+1": "It found no state more than 0.05 eV lower.", "0": "It found no state more than 0.05 eV lower.", "−1": "It found no state more than 0.05 eV lower."}}}, "HSE06": {"method": {"name": "HSE06 supercell at one k-point, with the atoms relaxed from where r²SCAN+rVV10 left them after a search in PBEsol, and corrected for its size, with r²SCAN+rVV10's changes of energy in a larger supercell of 144 atoms at four k-points", "program": "Our DFT code, after the semilocal runs in VASP 6.6.1, with our own scripts for the search, the relaxations and the size correction", "known_error": "As it's run here, 22 levels of single acceptors were 0.12 eV from measured ones on average, or 29% of their mean depth. It gave no value for 2 more, which may be the harder ones. The tests of the method as it's run here weren't blind: the calculation, and our rules for which values count, were refined after results on those cases had been seen, though nothing was fitted to them."}, "values": {"host_band_gap_eV": 1.64, "stable_charges": [3, 1, 0, -1], "further_charges_may_be_stable": true, "transition_levels": [{"charges": "+3/+1", "above_valence_band_eV": 0.05, "below_conduction_band_eV": 1.59}, {"charges": "+1/0", "above_valence_band_eV": 0.1, "below_conduction_band_eV": 1.53}, {"charges": "0/-1", "above_valence_band_eV": 0.47, "below_conduction_band_eV": 1.17}], "capture_of_a_carrier": {"charge_before": 0, "captures": "electron", "zero_phonon_line_eV": 1.17, "relaxation_energy_eV": 0.27, "mean_phonon_energy_meV": 18, "huang_rhys_factor": 15.0, "classical_barrier_to_nonradiative_capture_eV": 0.74, "emission_peak_if_radiative_eV": 0.9, "emission_width_at_300_K_eV": 0.28}}}, "DD-RSH-CAM": {"method": {"name": "DD-RSH-CAM supercell at one k-point, with the atoms relaxed from where r²SCAN+rVV10 left them after a search in PBEsol, and corrected for its size, with r²SCAN+rVV10's changes of energy in a larger supercell of 144 atoms at four k-points", "program": "Our DFT code, after the semilocal runs in VASP 6.6.1, with our own scripts for the search, the relaxations and the size correction", "known_error": "As it's run here, 20 levels of single acceptors were 0.53 eV from measured ones on average, or 122% of their mean depth, and mostly too deep. We count that as a miss. It gave no value for 4 more, which may be the harder ones. The tests of the method as it's run here weren't blind: the calculation, and our rules for which values count, were refined after results on those cases had been seen, though nothing was fitted to them."}, "values": {"host_band_gap_eV": 1.57, "stable_charges": [1, 0, -1], "further_charges_may_be_stable": true, "transition_levels": [{"charges": "+1/0", "above_valence_band_eV": 0.11, "below_conduction_band_eV": 1.46, "doubt": "One of its states may have a widely spread carrier, so it is less sure"}, {"charges": "0/-1", "above_valence_band_eV": 0.48, "below_conduction_band_eV": 1.09, "doubt": "Its hole may be widely spread, which in so small a cell makes it too deep"}]}}}, "agreement": "The functionals r²SCAN+rVV10, HSE06 and DD-RSH-CAM agree that this defect can turn positive (a donor level) or negative (an acceptor level), but not on its charges: in r²SCAN+rVV10 and DD-RSH-CAM it is stable at a charge of +1, 0 and −1; in HSE06 at +3, +1, 0 and −1. A level counts here however deep it is, and needn't dope the crystal. In DD-RSH-CAM a state at a disputed charge isn't counted, so that difference may not be real. Further charges may be stable in HSE06 and DD-RSH-CAM. Of the levels that can be compared, (0/−1) differs most: r²SCAN+rVV10, HSE06 and DD-RSH-CAM put it 18%, 29% and 31% of the way up their gaps, and differ by 13% of the gap. These results aren't independent: the hybrids start from r²SCAN+rVV10's structures and spins, or from each other's, and try no other charge, and r²SCAN+rVV10 takes HSE06's band edges.", "formation_energy_from_the_elements_in_mid_gap": {"about": "The guest comes from its element at 0 K, and any atom that it replaces returns to its own, so no compound limits their chemical potentials. The Fermi level is in the middle of HSE06's gap, and each method has its own lowest charge there. The elements have r²SCAN's structures and magnetic orders in each method, but for weak moments and moves worth under 0.05 eV, and any change that r²SCAN found in a larger supercell is added in each. Unless it's noted otherwise, the r²SCAN and rev-vdW-DF2 values are VASP's, shifted by our DFT code's difference from it on single points in r²SCAN. The HSE06 value comes from the same code and supercells as its levels, with no dispersion forces. The rev-vdW-DF2 value comes from single points in VASP on r²SCAN's structures and spins, at each charge within 0.5 eV of the lowest in r²SCAN. HSE06's and rev-vdW-DF2's formation energies haven't been checked against measurements.", "r²SCAN+rVV10": {"program": "VASP, shifted towards our DFT code", "charge": -1, "energy_eV": 1.45}, "HSE06": {"program": "our DFT code", "charge": -1, "energy_eV": 1.46, "by_charge_with_fermi_level_at_valence_band_top_eV": {"+3": 1.61, "+1": 1.71, "0": 1.81, "−1": 2.28}}, "rev-vdW-DF2": {"program": "VASP, shifted towards our DFT code", "charge": -1, "energy_eV": 1.43}, "agreement": {"on_the_sign": "they agree", "spread_eV": 0.03, "spread_as_percent_of_the_mean_size": 2}}, "explaining_quantities": {"about": "These are for the first supercell, and the charges that came out stable, except those whose energy is only an estimate. Each functional relaxes from the last one's structure, and stops once it's predicted to gain under 8 meV more (16 in r²SCAN, after its first step), so distances may be a few hundredths of an Å off its own minimum, or still the last one's. One k-point can split bonds that should be equal, by as much as 6% for a soft centre in a narrow gap, and so a splitting of that size doesn't show a real distortion. A guest's move off its site may be false too. Orbitals are Kohn–Sham ones at the supercell's one k-point, which misses the band edges, and count from that functional's own valence-band top with no correction for the cell's charge, so they aren't transition levels. The nearest atoms needn't all be bonded.", "host_band_edges_on_r²SCAN+rVV10's_structure_with_the_mean_potentials_aligned": {"r²SCAN+rVV10": {"valence_band_top_eV": 0.0, "conduction_band_bottom_eV": 1.24}, "HSE06": {"valence_band_top_eV": -0.19, "conduction_band_bottom_eV": 1.43}}, "host_static_permittivity_in_r²SCAN_principal_values": [16.8, 17.2, 20.9], "r²SCAN+rVV10": {"moments_and_shares": "within VASP's atomic spheres", "nearest_atoms_of_the_replaced_atom_Å": {"Ge": [2.54, 2.55, 2.57]}, "by_charge": {"+1": {"is_settled": false, "nearest_atoms_Å": {"S": [2.63], "Ge": [2.67, 2.72, 2.78]}, "guest_off_its_site_Å": 0.62, "largest_move_of_a_host_atom_Å": 1.12, "the_cell's_moment_μB": 0, "highest_filled_orbital": {"eV": -0.06, "percent_on_the_guest": 8}, "lowest_empty_orbital": {"eV": 0.94, "percent_on_the_guest": 24}}, "0": {"no_atom_moved_in_this_functional": true, "nearest_atoms_Å": {"Ge": [2.69, 2.7, 2.71, 3.15, 3.17]}, "guest_off_its_site_Å": 0.06, "largest_move_of_a_host_atom_Å": 0.18, "the_cell's_moment_μB": 1, "moment_on_the_guest_μB": 0.19, "highest_filled_orbital": {"eV": 0.02, "percent_on_the_guest": 18}, "lowest_empty_orbital": {"eV": 0.41, "percent_on_the_guest": 23}}, "-1": {"nearest_atoms_Å": {"Ge": [2.67, 2.69, 2.72, 3.01, 3.13, 3.15]}, "guest_off_its_site_Å": 0.19, "largest_move_of_a_host_atom_Å": 0.23, "the_cell's_moment_μB": 0, "highest_filled_orbital": {"eV": 0.06, "percent_on_the_guest": 18}, "lowest_empty_orbital": {"eV": 1.34, "percent_on_the_guest": 1}}}}, "HSE06": {"moments_and_shares": "Hirshfeld's and Voronoi's, in our DFT code", "nearest_atoms_of_the_replaced_atom_Å": {"Ge": [2.54, 2.55, 2.56]}, "by_charge": {"+3": {"nearest_atoms_Å": {"Ge": [2.7, 2.72, 2.8], "Se": [2.92], "S": [3.06]}, "guest_off_its_site_Å": 1.78, "largest_move_of_a_host_atom_Å": 1.05, "the_cell's_moment_μB": 0, "highest_filled_orbital": {"eV": -0.24, "percent_on_the_guest": 4}, "lowest_empty_orbital": {"eV": 1.33, "percent_on_the_guest": 14}}, "+1": {"nearest_atoms_Å": {"S": [2.59], "Ge": [2.67, 2.72, 2.78]}, "guest_off_its_site_Å": 0.63, "largest_move_of_a_host_atom_Å": 1.11, "the_cell's_moment_μB": 0, "highest_filled_orbital": {"eV": -0.03, "percent_on_the_guest": 10}, "lowest_empty_orbital": {"eV": 1.42, "percent_on_the_guest": 23}}, "0": {"nearest_atoms_Å": {"Ge": [2.69, 2.7, 2.71, 3.14, 3.16]}, "guest_off_its_site_Å": 0.05, "largest_move_of_a_host_atom_Å": 0.18, "the_cell's_moment_μB": 1, "moment_on_the_guest_μB": 0.34, "highest_filled_orbital": {"eV": 0.06, "percent_on_the_guest": 21}, "lowest_empty_orbital": {"eV": 0.73, "percent_on_the_guest": 27}}, "-1": {"nearest_atoms_Å": {"Ge": [2.67, 2.68, 2.7, 3.02, 3.15, 3.17]}, "guest_off_its_site_Å": 0.17, "largest_move_of_a_host_atom_Å": 0.24, "the_cell's_moment_μB": 0, "highest_filled_orbital": {"eV": 0.1, "percent_on_the_guest": 20}, "lowest_empty_orbital": {"eV": 1.75, "percent_on_the_guest": 1}}}}, "DD-RSH-CAM": {"moments_and_shares": "Hirshfeld's and Voronoi's, in our DFT code", "nearest_atoms_of_the_replaced_atom_Å": {"Ge": [2.54, 2.55, 2.57]}, "by_charge": {"+3": {"is_settled": false, "nearest_atoms_Å": {"Ge": [2.71, 2.72, 2.81], "Se": [2.93], "S": [3.06]}, "guest_off_its_site_Å": 1.77, "largest_move_of_a_host_atom_Å": 1.03, "the_cell's_moment_μB": 0, "highest_filled_orbital": {"eV": -0.23, "percent_on_the_guest": 3}, "lowest_empty_orbital": {"eV": 1.31, "percent_on_the_guest": 14}}, "+2": {"is_settled": false, "nearest_atoms_Å": {"S": [2.55], "Ge": [2.72, 2.74, 2.84]}, "guest_off_its_site_Å": 0.8, "largest_move_of_a_host_atom_Å": 1.19, "the_cell's_moment_μB": 1, "moment_on_the_guest_μB": 0.14, "highest_filled_orbital": {"eV": 0.05, "percent_on_the_guest": 10}, "lowest_empty_orbital": {"eV": 0.55, "percent_on_the_guest": 12}}, "+1": {"nearest_atoms_Å": {"S": [2.6], "Ge": [2.68, 2.73, 2.79]}, "guest_off_its_site_Å": 0.63, "largest_move_of_a_host_atom_Å": 1.11, "the_cell's_moment_μB": 0, "highest_filled_orbital": {"eV": -0.02, "percent_on_the_guest": 10}, "lowest_empty_orbital": {"eV": 1.39, "percent_on_the_guest": 23}}, "0": {"nearest_atoms_Å": {"Ge": [2.7, 2.71, 2.72, 3.13, 3.15]}, "guest_off_its_site_Å": 0.06, "largest_move_of_a_host_atom_Å": 0.19, "the_cell's_moment_μB": 1, "moment_on_the_guest_μB": 0.32, "highest_filled_orbital": {"eV": 0.07, "percent_on_the_guest": 21}, "lowest_empty_orbital": {"eV": 0.75, "percent_on_the_guest": 26}}, "-1": {"nearest_atoms_Å": {"Ge": [2.68, 2.69, 2.72, 3.02, 3.15, 3.17]}, "guest_off_its_site_Å": 0.16, "largest_move_of_a_host_atom_Å": 0.24, "the_cell's_moment_μB": 0, "highest_filled_orbital": {"eV": 0.1, "percent_on_the_guest": 20}, "lowest_empty_orbital": {"eV": 1.7, "percent_on_the_guest": 1}}}}}, "structure": {"host": {"relaxed_in": "r²SCAN+rVV10", "relaxed_by": "our DFT code", "cell": {"a": 5.773, "b": 5.773, "c": 11.269, "alpha": 101.96, "beta": 101.63, "gamma": 101.46}, "sites": [["Ge", "2i", 0.1141, 0.2519, 0.1172], ["Ge", "2i", 0.2436, 0.6238, 0.6297], ["Ge", "2i", 0.2426, 0.8629, 0.371], ["Ge", "2i", 0.3783, 0.2491, 0.8775], ["Se", "2i", 0.299, 0.2985, 0.3499], ["S", "2i", 0.1939, 0.2135, 0.657], ["S", "2i", 0.2077, 0.6946, 0.1495], ["S", "2i", 0.2966, 0.8087, 0.8512]], "starting_structure": "an ordered model of a disordered alloy, made by putting other elements into a structure from the Materials Project or the Crystallography Open Database and relaxing it with the learned potential PET-OMat"}, "defect_in_r²SCAN+rVV10": {"supercell_vectors_Å": [[2.353, -11.303, 0.0], [-11.546, -0.059, -0.001], [-3.515, 2.827, -10.665]], "the_16_nearest_atoms_from_the_guest_by_charge_Å": {"+1, not settled": [["S", 0.54, -2.08, -1.52], ["Ge", -0.5, -2.02, 1.68], ["Ge", 2.53, 0.76, 0.62], ["Ge", -0.83, 0.96, -2.47], ["Ge", -3.29, 0.8, 0.52], ["S", 2.94, 0.36, -1.73], ["S", -3.09, 0.37, -1.84], ["S", -2.58, -2.5, 0.53], ["Ge", -1.21, 3.51, 0.56], ["S", 2.15, 3.15, 0.33], ["S", -0.8, 3.31, -1.8], ["Ge", -2.88, -2.11, -1.91], ["S", -1.49, -0.9, 3.66], ["Ge", 2.92, -2.03, -1.96], ["Ge", -1.6, 1.6, 3.45], ["Se", 0.96, 1.83, 3.58]], "0": [["Ge", 0.1, -2.67, 0.32], ["Ge", 2.64, 0.44, 0.33], ["Ge", -0.53, 0.37, -2.63], ["Ge", -3.13, 0.27, 0.12], ["Ge", -0.93, 3.02, 0.13], ["Ge", -1.33, 1.0, 3.01], ["S", 2.94, -0.07, -2.05], ["S", -0.54, 2.79, -2.23], ["S", 0.65, -2.91, -2.05], ["S", -2.87, -0.13, -2.23], ["Se", 1.19, 1.4, 3.21], ["S", 2.4, 2.82, -0.07], ["S", -2.26, -2.95, -0.07], ["S", -1.19, -1.42, 3.27], ["Ge", 2.21, -1.74, 2.96], ["S", -3.29, 2.66, -0.06]], "-1": [["Ge", 0.13, -2.67, 0.1], ["Ge", 2.66, 0.36, 0.07], ["Ge", -0.42, 0.29, -2.67], ["Ge", -1.17, 0.88, 2.62], ["Ge", -3.12, 0.23, -0.03], ["Ge", -0.89, 3.03, -0.02], ["Se", 1.28, 1.37, 3.05], ["S", -1.1, -1.51, 3.11], ["S", -0.45, 2.74, -2.39], ["S", -2.82, -0.14, -2.4], ["S", 2.48, 2.76, -0.25], ["S", -2.25, -2.98, -0.26], ["S", 2.98, -0.08, -2.32], ["S", 0.64, -2.94, -2.29], ["Ge", 2.26, -1.77, 2.78], ["S", -3.25, 2.63, -0.26]]}}}, "notes": {"on all the methods": ["Charges from +3 to −1 were calculated, in a supercell of 64 atoms whose images lie 11.5 Å apart. There, at one mean-value k-point, away from Γ, VASP relaxed 97 defect structures with PBEsol, and then, with r²SCAN+rVV10, the best at each charge that the defect held. A relaxation stops, often at its first step in the second functional, once it is predicted to gain under 4 meV more in the first or 8 meV in the second (16 after its first step), and that gain is counted. One that runs out of steps may have up to 50 meV left. The size correction (after Kumagai and Oba) uses a static permittivity of 17 to 21 by axis. Of the structures in PBEsol, 44 began from random distortions, at charges of +3, +2, +1, 0 and −1, and seven of these came to no usable end. Where PBEsol left other forms near the best there, the lowest few were relaxed in r²SCAN+rVV10 too. Last, seven in PBEsol began from the best structure of a nearby charge. That stage, with its finds carried to nearby charges, lowered the first supercell's own state by 0.37 eV at +3.", "Only the nearest neighbours are listed, so longer bonds may be left out.", "Every value leaves out spin–orbit coupling, which in r²SCAN+rVV10 hardly changes the host's gap.", "The host was relaxed with its symmetry kept. On a coarser k-mesh that both codes took, VASP's gap with the supercell's PAW files differs from our DFT code's in HSE06 by +0.005 eV (+0.3%), and in DD-RSH-CAM by +0.045 eV (+2.9%). The conduction-band bottom is set by our DFT code's gap, so depths below it from VASP's cells would change by as much against VASP's own.", "DD-RSH-CAM's share of exact exchange comes from the electronic permittivity in r²SCAN, and wasn't made self-consistent. Fitted to the screening in the random-phase approximation on r²SCAN's bands, its inverse range is 1.26 Å⁻¹.", "The search can still miss a lower structure. In 91 settled defects of a random sample, twelve further random starting structures at each charge that they held lowered the least energy at some Fermi level by over 0.1 eV in 11, in r²SCAN's first supercell. The median of those falls was 0.4 eV (17% of the gap), and the largest 1.9 eV. Counting unstable charges too, 27 of 424 states fell by over 0.1 eV. This record's values include no such further random structures.", "At a charge of +3, the stage with random starts replaced the search's earlier state, for a gain of under 0.5 eV. That earlier state didn't go on to any larger supercell or hybrid, where it could be the lower. ", "To scale any error here, 0.1 eV is 6.2% of this crystal's gap in HSE06. The tests and other runs of ours that the methods' notes cite mostly used earlier builds of the programs."], "on r²SCAN+rVV10": ["Aligned by the mean electrostatic potential, HSE06's valence-band top lies 0.19 eV below r²SCAN+rVV10's, and its conduction-band bottom 0.19 eV above r²SCAN+rVV10's, whose gap is 1.24 eV with the supercell's settings. Unless it is said below, a deep level stays put while those edges move, so its depth changes by that edge's shift.", "With r²SCAN+rVV10, VASP also relaxed the states that are stable or nearly so in a larger supercell, of 144 atoms whose images lie 15.3 Å apart, and corrected them likewise. That changed their energies by +0.02 eV at +3, −0.03 eV at +2, −0.04 eV at +1, −0.01 eV at 0 and −0.01 eV at −1. In that cell they and the perfect crystal were last relaxed with four k-points in place of one, which by itself changed their energies by up to 0.09 eV, except that a state with a trapped or a widely spread carrier kept one, and takes that change from a state without it. The results include those changes, while the structures and the relaxation that follows a capture are the first cell's. Any other charge takes the change of the nearest one that was repeated. Counting from the valence-band top, the first cell alone gave (+1/0) at 0.18 eV; (0/−1) at 0.30 eV.", "At a charge of 0 the hole has a wide orbital made of the band's own states, so that hole's energy is counted from the valence-band top, and moves with it from r²SCAN to HSE06.", "At a charge of −1, it has 6 Ge at 2.67 to 3.15 Å, where Se had 5 Ge at 2.54 to 3.30 Å. At a charge of 0, with one unpaired electron and 31% of the atoms' spin on one Sb, it has 5 Ge at 2.69 to 3.17 Å, where Se had 5 Ge at 2.54 to 3.30 Å. At a charge of +1, it has 1 S at 2.63 Å and 3 Ge at 2.67 to 2.78 Å, where Se had 3 Ge at 2.55 Å, and lies 0.6 Å off the site, and one Ge atom has moved 1.1 Å off its site.", "At a charge of +3 it or the atoms near it can rearrange, but the best such structure that was found misses being stable by 0.08 eV where it comes nearest: it has 3 Ge at 2.70 to 2.80 Å, 1 Se at 2.91 Å and 1 S at 3.04 Å, where Se had 3 Ge at 2.55 Å (of which 1 Ge is now 3.38 Å away), and lies 1.8 Å off the site, and one Ge atom has moved 1.1 Å towards the defect's site.", "These energies put the crystal 27 meV per atom above its competing phases of other formulas, which is within the functional's error, so it is taken as level with them, which narrows the chemical potentials' range or fixes them.", "The following capture's numbers are only for information, and aren't settled, since a carrier has a wide orbital, which so small a cell confines. At a charge of 0 the defect can capture an electron from the conduction-band bottom, which frees 1.32 eV. The atoms then move, by 4.3 amu^½ Å in mass-weighted distance, and give 0.25 eV to phonons, so the emission peaks at 1.07 eV. Of that relaxation, 0.06 eV is the correction for the cell's size, mostly for the ions' polarisation beyond it. The motion and its forces are only those within the cell. By the forces that set off that motion, the phonons' mean energy is 18 meV, and so the Huang–Rhys factor is 14. That makes the band 0.16 eV wide at half its height in the cold, and 0.27 eV at 300 K. The two states' parabolas cross 1.1 eV up, which is the classical barrier to capture without light. Any error in HSE06's gap passes into these energies.", "The spin isn't settled, since in the first supercell, with two unpaired electrons the charge of +1 lies only about 0.07 eV higher than with none.", "At a charge of +2, where it isn't stable, the last carriers may be the band's own, which only so small a cell holds near the defect. The charge 0 is stable by only 0.04 eV, which is within this method's error, so it may not be stable at all.", "The chemical potentials rest on energies at 0 K in r²SCAN+rVV10, by our DFT code, of the elements, the host and any competing phases, each relaxed within its symmetry and searched for lower magnetic states in small cells. Those phases were picked from lists of known and predicted crystals by earlier calculations and learned potentials' estimates, so one may have been missed. Unmeasured cells that seem to be only the host with a little of the guest weren't counted."], "on HSE06": ["Our DFT code then relaxed the perfect cell and seven of the defect's structures in HSE06, on the same lattice but without dispersion forces. The perfect cell's atoms moved by up to 0.02 Å, which gained 0.02 eV, and the defect's structures were given the same moves beforehand. The valence-band top and the gap of 1.64 eV are HSE06's by our DFT code for the crystal's own cell, whose atoms were relaxed likewise, but on a k-mesh and with its symmetry kept. That widened the gap by 0.02 eV.", "At each structure's end our DFT code searched for a lower electronic state, with the net spin free. The atoms were held in that search, so it can miss a state that is lower only once they have moved. For the states that count it found none more than 0.03 eV lower.", "With r²SCAN+rVV10, VASP also relaxed the states that are stable or nearly so in a larger supercell, of 144 atoms whose images lie 15.3 Å apart, and corrected them likewise. That changed their energies by +0.02 eV at +3, −0.03 eV at +2, −0.04 eV at +1, −0.01 eV at 0 and −0.01 eV at −1. In that cell they and the perfect crystal were last relaxed with four k-points in place of one, which by itself changed their energies by up to 0.09 eV, except that a state with a trapped or a widely spread carrier kept one, and takes that change from a state without it. HSE06 wasn't run in that cell, and its energies at those charges are given the same changes. Any other charge takes the change of the nearest one that was repeated.", "As the Fermi level rises through the gap, the defect's charge goes from +3 to +1, then 0, then −1. (+3/+1) lies 0.05 eV above the valence-band top and 1.59 eV below the conduction-band bottom. It takes more than one electron at once, but there the charge +2 lies 0.02 eV higher, so near that a negative U isn't shown. (+1/0) lies 0.10 eV above the valence-band top and 1.53 eV below the conduction-band bottom. (0/−1) lies 0.47 eV above the valence-band top and 1.17 eV below the conduction-band bottom.", "Counting from the valence-band top, the study from r²SCAN+rVV10's energies, in HSE06's gap of 1.62 eV on r²SCAN's structure, has (+1/0) at 0.21 eV; (0/−1) at 0.29 eV.", "At a charge of −1, it has 6 Ge at 2.67 to 3.17 Å, where Se had 5 Ge at 2.54 to 3.31 Å. At a charge of 0, with one unpaired electron and 34% of the atoms' spin on one Sb, it has 5 Ge at 2.69 to 3.16 Å, where Se had 5 Ge at 2.54 to 3.31 Å. At a charge of +1, it has 1 S at 2.59 Å and 3 Ge at 2.67 to 2.78 Å, where Se had 3 Ge at 2.54 Å, and lies 0.6 Å off the site, and one Ge atom has moved 1.1 Å off its site. At a charge of +3, it has 3 Ge at 2.70 to 2.80 Å, 1 Se at 2.92 Å and 1 S at 3.06 Å, where Se had 3 Ge at 2.54 Å (of which 1 Ge is now 3.40 Å away), and lies 1.8 Å off the site, and one Ge atom has moved 1.0 Å towards the defect's site.", "The defect's own relaxation in HSE06 gained 0.04 eV at +3, 0.03 eV at +2, 0.03 eV at +1, 0.01 eV at 0 and 0.02 eV at −1.", "At a charge of 0 the defect can capture an electron from the conduction-band bottom, which frees 1.17 eV. The atoms then move, by 4.1 amu^½ Å in mass-weighted distance, and give 0.27 eV to phonons, so the emission peaks at 0.90 eV. Of that relaxation, 0.07 eV is the correction for the cell's size, mostly for the ions' polarisation beyond it. The motion and its forces are only those within the cell. By the forces that set off that motion, the phonons' mean energy is 18 meV, and so the Huang–Rhys factor is 15. That makes the band 0.17 eV wide at half its height in the cold, and 0.28 eV at 300 K. The two states' parabolas cross 0.74 eV up, which is the classical barrier to capture without light. Any error in HSE06's gap passes into these energies. Stiff modes rule the phonons' mean energy, so the Huang–Rhys factor is a lower bound. This hybrid's light, as it's calculated here, wasn't checked against measurement. This capture's relaxation rests on one k-point in the first supercell, and has no usable check on more. ", "That near the valence-band top, and at so high a charge, (+3/+1) may not lie in the gap at all, given the error of the correction for the cell's size."], "on DD-RSH-CAM": ["Our DFT code then relaxed the perfect cell and seven of the defect's structures in DD-RSH-CAM, on the same lattice but without dispersion forces. The perfect cell's atoms moved by up to 0.01 Å, which gained 0.01 eV, and the defect's structures were given the same moves beforehand. The valence-band top and the gap of 1.57 eV are DD-RSH-CAM's by our DFT code for the crystal's own cell, whose atoms were relaxed likewise, but on a k-mesh and with its symmetry kept. That widened the gap by 0.01 eV. DD-RSH-CAM's share of exact exchange falls from 100% at short range to 9% at long range, which is the inverse of the crystal's electronic permittivity, and is half way between at 0.4 Å.", "A carrier is widely spread in the hybrid. In so small a cell such a hole's exchange with itself and the size correction tend to make its level too deep, and it may really be shallow. The levels beside a charge of +2 aren't settled.", "A charge of +2 or +3 isn't counted, since its last carriers are probably the band's own, which only so small a cell holds near the defect.", "At each structure's end our DFT code searched for a lower electronic state, with the net spin free. The atoms were held in that search, so it can miss a state that is lower only once they have moved. For the states that count it found none more than 0.03 eV lower.", "With r²SCAN+rVV10, VASP also relaxed the states that are stable or nearly so in a larger supercell, of 144 atoms whose images lie 15.3 Å apart, and corrected them likewise. That changed their energies by +0.02 eV at +3, −0.03 eV at +2, −0.04 eV at +1, −0.01 eV at 0 and −0.01 eV at −1. In that cell they and the perfect crystal were last relaxed with four k-points in place of one, which by itself changed their energies by up to 0.09 eV, except that a state with a trapped or a widely spread carrier kept one, and takes that change from a state without it. DD-RSH-CAM wasn't run in that cell, and its energies at those charges are given the same changes. Any other charge takes the change of the nearest one that was repeated.", "As the Fermi level rises through the gap, the defect's charge seems to go from +3 to +2, then +1, then 0, then −1. (+3/+2) isn't settled, and came out 0.06 eV above the valence-band top and 1.52 eV below the conduction-band bottom. (+2/+1) isn't settled, and came out 0.07 eV above the valence-band top and 1.50 eV below the conduction-band bottom. (+1/0) lies 0.11 eV above the valence-band top and 1.46 eV below the conduction-band bottom. (0/−1) lies 0.48 eV above the valence-band top and 1.09 eV below the conduction-band bottom.", "Counting from the valence-band top, the study from r²SCAN+rVV10's energies, in HSE06's gap of 1.6 eV, has (+1/0) at 0.21 eV; (0/−1) at 0.29 eV. That puts (+1/0) 1.41 eV and (0/−1) 1.32 eV below HSE06's conduction-band bottom.", "At a charge of −1, it has 6 Ge at 2.68 to 3.17 Å, where Se had 5 Ge at 2.54 to 3.30 Å. At a charge of 0, with one unpaired electron and 32% of the atoms' spin on one Sb, it has 5 Ge at 2.70 to 3.15 Å, where Se had 5 Ge at 2.54 to 3.30 Å. At a charge of +1, it has 1 S at 2.60 Å and 3 Ge at 2.68 to 2.79 Å, where Se had 3 Ge at 2.55 Å, and lies 0.6 Å off the site, and one Ge atom has moved 1.1 Å off its site. At a charge of +2, with one unpaired electron and 45% of the atoms' spin on one Sb, three Ge and one S, it has 1 S at 2.55 Å and 3 Ge at 2.72 to 2.84 Å, where Se had 3 Ge at 2.55 Å, and lies 0.8 Å off the site, and one Ge atom has moved 1.2 Å off its site. At a charge of +3, it has 3 Ge at 2.71 to 2.81 Å, 1 Se at 2.93 Å and 1 S at 3.06 Å, where Se had 3 Ge at 2.55 Å (of which 1 Ge is now 3.41 Å away), and lies 1.8 Å off the site, and one Ge atom has moved 1.0 Å towards the defect's site.", "The defect's own relaxation in DD-RSH-CAM gained 0.03 eV at +3, 0.02 eV at +2, 0.02 eV at +1, 0.01 eV at 0 and 0.01 eV at −1. At a charge of +2 a carrier has a wide orbital, which in so small a cell gains up to 0.15 eV too much by exchange with itself, so it may be bound that much less.", "The following capture's numbers are only for information, and aren't settled, since a carrier has a wide orbital, which so small a cell confines. At a charge of 0 the defect can capture an electron from the conduction-band bottom, which frees 1.09 eV. The atoms then move, by 4.0 amu^½ Å in mass-weighted distance, and give 0.26 eV to phonons, so the emission peaks at 0.83 eV. Of that relaxation, 0.07 eV is the correction for the cell's size, mostly for the ions' polarisation beyond it. The motion and its forces are only those within the cell. By the forces that set off that motion, the phonons' mean energy is 18 meV, and so the Huang–Rhys factor is 14. That makes the band 0.16 eV wide at half its height in the cold, and 0.28 eV at 300 K. The two states' parabolas cross 0.67 eV up, which is the classical barrier to capture without light. Any error in DD-RSH-CAM's gap passes into these energies.", "That near the valence-band top, and at so high a charge, (+3/+2) and (+2/+1) may not lie in the gap at all, given the error of the correction for the cell's size."]}, "run_times": ["HSE06 single point, with a search for lower states, in our DFT code, 2 runs (64 atoms): 65 to 176 s each on 8 vCPUs (AMD EPYC).", "HSE06 relaxation, with a search for lower states, in our DFT code, 8 runs (64 atoms): 109 to 3,917 s each on 8 vCPUs (AMD EPYC, Intel Xeon).", "HSE06 band edges of the host in our DFT code, 2 runs (16 atoms): 18 to 26 s each on 16 vCPUs (AMD EPYC).", "HSE06 relaxation of the host's own cell in our DFT code (16 atoms): 64 s on 8 vCPUs (Intel Xeon).", "DD-RSH-CAM single point, with a search for lower states, in our DFT code, 2 runs (64 atoms): 337 to 350 s each on 8 vCPUs (AMD EPYC, Intel Xeon).", "DD-RSH-CAM relaxation, with a search for lower states, in our DFT code, 8 runs (64 atoms): 144 to 3,459 s each on 8 vCPUs (AMD EPYC, Intel Xeon).", "DD-RSH-CAM band edges of the host in our DFT code, 2 runs (16 atoms): 22 to 32 s each on 16 vCPUs (AMD EPYC).", "DD-RSH-CAM relaxation of the host's own cell in our DFT code (16 atoms): 215 s on 8 vCPUs (Intel Xeon).", "HSE06 single point of a reference in our DFT code, 2 runs (2 to 3 atoms): 17 to 18 s each on 8 vCPUs (AMD EPYC).", "r²SCAN+rVV10 single point, with a search for lower states, in our DFT code, 4 runs (64 atoms): 43 to 229 s each on 8 vCPUs (AMD EPYC, Intel Xeon).", "r²SCAN+rVV10 single point of a reference in our DFT code, 2 runs (2 to 3 atoms): 3 to 10 s each on 8 vCPUs (AMD EPYC)."]}